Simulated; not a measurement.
{"formula": "Sr2Zn3Al4Ge", "space_group": "P-4m2", "property": "optical response and colour of a metal", "method": {"name": "r²SCAN", "program": "dft", "known_error": "In our tests on 21 metals, its reflectance near 633 nm missed the measured one by 4 percentage points in the median, but by 19 to 28 in copper, TiN and AuAl₂, and in an earlier test by 38 in VN."}, "notes": ["The spectrum is that of independent particles, without local fields or spin–orbit coupling. The free electrons' damping isn't calculated, but taken as 0.1 eV. The transitions between bands are smeared by 0.1 eV, and their lifetimes, which would smooth peaks and dips, are left out.", "A reflectance is a flat surface's at normal incidence, and the colour is that of its mirror reflection in daylight. They and ε are means over polarisations. The film is free-standing and has that mean ε, and the sunlight is AM1.5G. The sphere is far smaller than the wavelength, and a value for a range is a mean over photon energy. The dip is the lowest clear local minimum from 390 to 750 nm, and its place is only rough.", "The lowest plasmon is taken as the first energy at which ε₁ rises through zero with an ε₂ under 2, or under 5 if that zero is sharp. The strongest peak of energy loss can lie far higher. Over 8 eV ε₁ often grazes zero, so the plasmon can be many eV wide, and another zero could have counted. Its energy hasn't been tested against measurement."], "structure": {"cell": {"a": 4.344, "c": 10.982}, "sites": [["Sr", "2g", 0, 0.5, 0.2469], ["Zn", "1a", 0, 0, 0], ["Zn", "2g", 0, 0.5, 0.6352], ["Al", "1c", 0.5, 0.5, 0.5], ["Al", "1d", 0, 0, 0.5], ["Al", "2g", 0, 0.5, 0.8679], ["Ge", "1b", 0.5, 0.5, 0]], "relaxed_in": "r²SCAN", "starting_structure": "a calculated one from the Alexandria database"}, "values": {"unscreened_plasma_energy_of_free_electrons_eV": 4.21, "least_unscreened_plasma_energy_over_polarisations_eV": 3.03, "polarisation_of_plasmon_and_onset": "across c", "lowest_plasmon_eV": 12.78, "interband_onset_eV": null, "reflectance_percent": {"450 nm": 57, "550 nm": 55, "633 nm": 58, "650 nm": 57}, "permittivity_at_633_nm": {"ε1": -1.2, "ε2": 26}, "dip_in_reflectance": {"wavelength_nm": 520, "reflectance_percent": 54}, "interband_ε2": {"0.5 eV": 85, "0.75 eV": 50, "1 eV": 22, "1.25 eV": 15, "1.5 eV": 15, "2 eV": 25, "3 eV": 20, "5 eV": 4.8}, "plasmonic_quality_−ε1/ε2_at_633_nm": 0.05, "colour_CIELAB": {"L*": 79, "a*": 3, "b*": -1, "C*": 3}, "sunlight_absorbed_by_an_opaque_piece_percent": 39, "daylight_through_a_10_nm_film_percent": 21, "width_of_hyperbolic_range_eV": 0.0, "absorption_of_a_small_sphere_in_water_um2_per_um3": {"400 to 700 nm": 12, "700 to 1350 nm": 6.5}, "mean_interband_ε2_from_800_to_2500_nm": 33}, "ground_state": {"method": "r²SCAN", "program": "dft", "energy_above_hull_meV_per_atom": 52, "magnetic_order": "none"}, "notes_on_the_results": {"notes": ["The free electrons' plasma energy is 4.21 eV (4.7 across c and 3.0 along c). The plasmon is given for light polarised across c, where the crystal conducts best. That polarisation's ε₁ first rises through zero at 1.51 eV, but with an ε₂ of 15 that is too damped to count as a plasmon. The lowest zero that is sharp, or has little loss, is the plasmon at 12.78 eV.", "Up to 8 eV, the mean ε₂ of the transitions between bands has a local peak of 28 at 1.9 eV. For light polarised across c, the ε₂ of the transitions between bands is already over 1 at 0.3 eV, the lowest energy that is looked at, so no onset is given. A clear window, in which it stays under 1 just above the plasmon, is looked for only where the plasmon lies under 5 eV.", "At 633 nm, by axis, ε is −4.2 + 29i across c and 4.9 + 20i along c. Depending on the polarisation, it reflects 62% across c and 50% along c, a contrast of 12 points.", "Between 0.5 and 5 eV, a small sphere of it in water absorbs with its most prominent peak at 1.46 eV, where its cross-section for each volume is 9.6 μm² per μm³ and ε is −2.4 + 15i for the polarisation that absorbs most. By 5 eV that cross-section has risen further, to 92. The sphere's plasmon needs ε₁ near −3.5 and a small ε₂.", "From 1.90 eV to 2.97 eV, ε₁ is negative for one polarisation and positive for another, and that is the widest of several such stretches. But to count as hyperbolic it has to be larger in size than ε₂ in both, and no such range is 0.05 eV wide. Within that stretch it comes nearest at 2.03 eV, where ε is −5.9 + 26i across c and 4.4 + 20i along c."]}, "run_times": {"this_property": ["r²SCAN single point with independent-particle optics (10 atoms, 294 k-points, 147-point k-mesh for the optics, 112 bands, k·p interpolation between the k-points): 70 s on 4 vCPUs (AMD EPYC)."]}}